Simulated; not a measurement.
{"formula": "Sr8AsP3Cl4", "space_group": "R-3m", "property": "band gap", "method": {"name": "HSE06, without phonons or spin–orbit coupling, but for the values that name the coupling", "program": "dft", "known_error": "In our tests on 150 semiconductors to which it gave 1 to 4 eV, HSE06 missed the measured gap by 0.3 eV on average, and was up to about 1 eV too narrow in ionic ones."}, "notes": ["Whether the gap is direct is left open, since the calculated cell is nearly 4 copies of a smaller one, whose bands it folds together."], "structure": {"cell": {"a": 8.86, "c": 21.034}, "sites": [["Sr", "6c", 0, 0, 0.2595], ["Sr", "18h", 0.165, 0.835, 0.5925], ["As", "3a", 0, 0, 0], ["P", "9e", 0.5, 0, 0], ["Cl", "3b", 0, 0, 0.5], ["Cl", "9d", 0.5, 0, 0.5]], "relaxed_in": "r²SCAN+rVV10", "starting_structure": "a calculated one from the Alexandria database"}, "values": {"band_gap_eV": 2.09, "gap_type": null, "least_direct_gap_eV": null, "band_gap_with_spin_orbit_eV": 2.05}, "ground_state": {"method": "r²SCAN+rVV10", "program": "dft", "energy_above_hull_meV_per_atom": 16, "band_gap_eV": 1.63, "magnetic_order": "none"}, "notes_on_the_results": {"notes": ["The gap with spin–orbit coupling is HSE06's, less the 0.04 eV that the coupling takes from the gap in r²SCAN on this structure."]}, "run_times": {"this_property": ["HSE06 single point with band energies (16 atoms, 3×3×3 k-mesh, bands at 3 k-points): 24 s on 16 vCPUs (AMD EPYC).", "r²SCAN single point, 2 runs (16 atoms): 13 s (3×3×3 k-mesh) and 27 s (108 k-points) on 4 vCPUs (Intel Xeon).", "r²SCAN single point with band energies (16 atoms, 3×3×3 k-mesh, bands at 35 k-points): 6 s on 16 vCPUs (AMD EPYC).", "r²SCAN single point with band energies (16 atoms, 3×3×3 k-mesh, bands at 3 k-points): 12 s on 4 vCPUs (Intel Xeon).", "r²SCAN+SOC single point with band energies (16 atoms, 3×3×3 k-mesh, with a search for the band edges over many further k-points): 16 s on 16 vCPUs (Intel Xeon).", "Together these used 16 vCPU-minutes.", "Of these, the runs added for a study of the band edges with spin–orbit coupling (methods run: r²SCAN, r²SCAN+SOC) used 9.3 vCPU-minutes.", "A calculation may also rest on runs that weren't added for it."]}}